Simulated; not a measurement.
{"formula": "SrCaPdGa", "space_group": "Amm2", "property": "relaxed structure and formation energy", "method": {"name": "r²SCAN", "program": "dft", "known_error": "On alloys and other crystals with few anions or none in our tests, it missed measured formation enthalpies by 0.05 eV per atom and volumes by 1.5% on average. Its competing phases and elements may have used any of our builds. Put on one zero, their energies agreed within 0.13 meV per atom in nine of ten, but about one magnetic run in fifty ended in another state."}, "notes": ["A learned potential took the relaxation's first steps, and DFT finished it. No distortion of lower symmetry was looked for, except any that an order of spins or orbitals brings, so the crystal may be unstable against one.", "The hull is built from a list of measured and predicted phases of these elements, in the same method. Most of those were relaxed by a learned potential and then loosely by DFT, which in a few left the potential's cell as it was.", "In our tests the cohesive energies of 22 transition metals missed by 0.4 eV per atom on average, and a compound carries its elements' errors in proportion.", "The states at the Fermi level are averaged over about 0.1 eV.", "Our list of phases has no other structure of this formula, so none was compared."], "values": {"formation_energy_eV_per_atom": -0.589, "energy_above_hull_meV_per_atom": 46, "cohesive_energy_eV_per_atom": 3.29, "band_gap_eV": 0.0, "states_at_fermi_level_per_eV_per_atom": 0.57, "unenhanced_sommerfeld_coefficient_mJ_per_K2_per_mol_of_atoms": 1.34, "density_g_per_cm3": 4.56, "volume_Å3_per_atom": 27.69, "magnetic_order": "none", "dimensions_of_bonding": 3, "is_polar": true, "nearest_neighbours_Å": {"Pd–Ga": 2.53, "Ca–Pd": 3.03, "Sr–Ga": 3.24}, "neighbours": {"Sr": "3 Ga (2 at 3.24 and 1 at 3.34 Å), 4 Pd at 3.31 Å and 6 Ca (2 at 3.90 and 4 at 3.99 Å)", "Ca": "3 Pd (2 at 3.03 and 1 at 3.63 Å), 4 Ga at 3.22 Å and 6 Sr (2 at 3.90 and 4 at 3.99 Å)", "Pd": "2 Ga at 2.53 Å (121° apart), 3 Ca (2 at 3.03 and 1 at 3.63 Å) and 4 Sr at 3.31 Å", "Ga": "2 Pd at 2.53 Å (121° apart), 4 Ca at 3.22 Å and 3 Sr (2 at 3.24 and 1 at 3.34 Å)"}, "lowest_mixture_of_other_formulas": [{"formula": "Ca3Pd2Ga2", "space_group": "Pbcm", "share_of_atoms": 0.426, "formation_energy_eV_per_atom": -0.744, "structure_is_from": "the Materials Project"}, {"formula": "Sr8Ga7", "space_group": "P2_13", "share_of_atoms": 0.203, "formation_energy_eV_per_atom": -0.481, "structure_is_from": "the Materials Project"}, {"formula": "Sr7Pd3", "space_group": "Pnma", "share_of_atoms": 0.203, "formation_energy_eV_per_atom": -0.425, "structure_is_by_analogy": true}, {"formula": "Ca2Pd2Ga", "space_group": "C2/c", "share_of_atoms": 0.169, "formation_energy_eV_per_atom": -0.8, "structure_is_from": "the Materials Project"}], "energy_above_that_mixture_meV_per_atom": 46}, "structure": {"cell": {"a": 4.397, "b": 4.407, "c": 11.43}, "sites": [["Sr", "2a", 0, 0, 0], ["Ca", "2b", 0.5, 0, 0.2813], ["Pd", "2b", 0.5, 0, 0.5992], ["Ga", "2a", 0, 0, 0.7081]], "relaxed_in": "r²SCAN", "before_relaxation": {"source": "a calculated one from the Alexandria database", "space_group": "Amm2", "cell": {"a": 4.474, "b": 4.304, "c": 11.596}, "sites": [["Sr", "2a", 0, 0, 0], ["Ca", "2b", 0.5, 0, 0.2827], ["Pd", "2b", 0.5, 0, 0.5981], ["Ga", "2a", 0, 0, 0.7103]]}}, "notes_on_the_results": {"notes": ["The formation energy is relative to fcc Sr (ferromagnetic in r²SCAN, unlike the real metal; the moments lower that metal by about 8 meV per Sr atom), fcc Ca, fcc Pd (ferromagnetic in r²SCAN, unlike the real metal; the moments lower that metal by about 10 meV per Pd atom) and α-Ga.", "No moments survive from a start with parallel spins."]}, "run_times": {"relaxation_and_ground_state": ["The learned potential PET-MAD, first guess at the structure, which DFT may not use (4 atoms): 13 s on 4 vCPUs (AMD EPYC).", "r²SCAN single point, 3 runs (4 atoms): from 8 s (270 k-points, light settings) to 13 s (270 k-points, spin-polarised, light settings) on 4 vCPUs (AMD EPYC), summing to 34 s.", "r²SCAN relaxation (4 atoms, 320 k-points, 6 steps): 22 s on 4 vCPUs (AMD EPYC).", "r²SCAN relaxation (4 atoms, 1,944 k-points, 6 steps): 31 s on 16 vCPUs (AMD EPYC).", "r²SCAN single point with band energies (4 atoms, 400 k-points, bands at 351 k-points): 22 s on 4 vCPUs (AMD EPYC).", "Together these used 14 vCPU-minutes."]}}